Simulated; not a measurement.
{"formula": "LiGaO2", "space_group": "Pna2_1", "property": "surface energy and band edges", "of": {"face": "(0 1 0)", "termination": "LiGaO2, with LiGaO2 at 1.59 Å beneath it as cut"}, "method": {"name": "r²SCAN on a slab, with HSE06 for the band edges that are marked so", "program": "our DFT code", "known_error": "In our tests on ten faces, ionisation energies were on average 0.4 eV off in HSE06 and 0.8 in r²SCAN, and up to 1.1 and 1.7 too low (MgO), and seven faces' affinities 0.3 and 0.4 eV off on average, and up to 0.9 and 1.2; the surface energy is untested."}, "notes": ["The band edges are the crystal's own, and leave out the face's states in the gap.", "The cut breaks 7.4 Ga–O (1.85 Å) and 7.4 Li–O (1.96 Å) bonds per nm², for the two new faces together.", "The slab is bare and stoichiometric. A learned potential (PET-OMat) chose its cut and starting positions, from which r²SCAN relaxed it, with its middle held. A reconstruction may have been missed.", "The remaining notes are on the crystal's structure and ground state.", "The gap in r²SCAN is typically 20 to 30% too narrow, by our tests."], "caution": "The crystal's structure or ground state is in some doubt; see the notes after the results.", "values": {"surface_energy_J_per_m2": 1.41, "ionisation_energy_eV": 7.19, "electron_affinity_eV": 3.22, "ionisation_energy_hse06_eV": 7.94, "electron_affinity_hse06_eV": 2.85, "gap_at_face_eV": 3.37, "filled_surface_states_above_valence_top_eV": 0.6, "tensile_surface_stress_averaged_over_directions_N_per_m": -0.6, "outer_atoms_move_out_from_slab_middle_A": {"O": -0.05, "Li": -0.02, "Ga": -0.33}}, "structure": {"cell": {"a": 5.395, "b": 6.351, "c": 5.008}, "sites": [["Li", "4a", 0.0821, 0.1244, 0], ["Ga", "4a", 0.0827, 0.6261, -0.0043], ["O", "4a", 0.0699, 0.6133, 0.6259], ["O", "4a", 0.0912, 0.1375, 0.6052]], "relaxed_in": "r²SCAN", "starting_structure": "a measured one from the Crystallography Open Database", "slab": {"atoms": 48, "thickness_A": 19.1, "surface_cell": {"a": 5.01, "b": 5.39, "gamma": 90.0}}}, "ground_state": {"method": "r²SCAN", "program": "our DFT code", "energy_above_hull_meV_per_atom": 0, "magnetic_order": "none"}, "notes_on_the_results": {"notes": ["Another cut of this face gives 1.47 J/m².", "The remaining notes are on the crystal's structure and ground state.", "Only estimates put some other structures of this formula higher, so one may still be lower. They rest partly on a stored DFT result in ABINIT's r²SCAN, shifted by a fit to the scale of our DFT code's r²SCAN, and partly on a structure that a learned potential relaxed, and DFT didn't."]}, "run_times": {"this_property": ["The learned potential PET-OMat, first guess at the structure, which DFT may not use (16 atoms): 9 s on 4 vCPUs (AMD EPYC).", "The learned potential PET-OMat, screening and relaxations of candidate slabs, 4 runs (at most 128 atoms): from 47 s (1 face) to 10 min (13 faces) on 16 vCPUs (AMD EPYC), summing to 16 min.", "Our DFT code, r²SCAN relaxation in a fixed cell, 2 runs (32 atoms, 12 k-points, cell with vacuum): 31 s (4 steps) and 31 s (5 steps) on 4 vCPUs (AMD EPYC).", "Our DFT code, r²SCAN single point, 5 runs: from 7 s (16 atoms, 4×4×4 k-mesh) to 44 s (32 atoms, 16 k-points, cell with vacuum) on 4 vCPUs, summing to 97 s.", "Our DFT code, r²SCAN single point (32 atoms, 672 k-points): 6 s on one H100 GPU.", "Our DFT code, r²SCAN relaxation in a fixed cell, 6 runs (cell with vacuum): from 13 s (32 atoms, 12 k-points, 5 steps) to 34 s (80 atoms, 8 k-points, 5 steps) on 16 vCPUs (AMD EPYC), summing to 2.1 min.", "Our DFT code, r²SCAN single point, 12 runs: from 14 s (48 atoms, 12 k-points, cell with vacuum) to 9.3 min (160 atoms, 42 k-points, cell with vacuum) on 16 vCPUs (AMD EPYC), summing to 18 min.", "Our DFT code, r²SCAN single point, 7 runs: from 10 s (16 atoms, 72 k-points) to 38 s (32 atoms, 16 k-points, cell with vacuum) on 4 vCPUs, summing to 2.7 min.", "Our DFT code, r²SCAN single point with band energies, 4 runs (cell with vacuum): from 31 s (48 atoms, 16 k-points, bands at 28 k-points) to 78 s (80 atoms, 12 k-points, bands at 22 k-points) on 16 vCPUs (AMD EPYC), summing to 3.1 min.", "Our DFT code, r²SCAN single point with band energies, 2 runs (16 atoms, bands at 1 k-point): 7 s (36 k-points) and 8 s (54 k-points) on 4 vCPUs.", "Our DFT code, HSE06 single point with band energies (16 atoms, 36 k-points, bands at 1 k-point): 15 s on 16 vCPUs (AMD EPYC).", "Our DFT code, HSE06 single point, 4 runs (cell with vacuum): from 25 s (32 atoms, 6 k-points) to 56 s (48 atoms, 6 k-points) on 16 vCPUs (AMD EPYC), summing to 2.4 min.", "Together these used 12 vCPU-hours and 6 s of an H100.", "These runs were for 8 cuts of its faces together."]}}